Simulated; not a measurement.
{"series": "TiI* → Ti* + I* on γ-TiAl(110)", "what_changes": "the layer that covers the face", "about": "These values are gathered from the members' own records, and the series may have further members that aren't given here. A pair of members is compared in the methods that have both. The methods disagree on it if two put it in opposite orders, each by more than any stated margin, and it's otherwise too close to tell if one is within that margin. Signs are counted likewise. A percentage is null where the mean size is within the margin. Agreement between methods doesn't show that they're right.", "quantities": [{"quantity": "the top above the reactants, in eV", "methods_and_checks": ["Plane-wave PAW DFT. rev-vdW-DF2 made the structures and vibrations, from starts that learned potentials proposed, and r²SCAN+rVV10, optB88-vdW and RPBE are single points on those structures. optB88-vdW is close kin to rev-vdW-DF2, so their agreement shows little. RPBE has no dispersion, so it binds large fragments too weakly, to the slab and to each other. A star marks what is adsorbed. Energies are electronic, with no zero-point energy unless they say so. PET-MAD ran with D3 dispersion. A covered cell keeps its whole layer, and no barrier to getting through that is counted. Against 15 barriers of small molecules on Ru, Rh, Ir and NiAl, derived from measurements (three are those of functionals that match molecular beams, one of them RPBE), the mean absolute error was 0.41 eV (46% of the mean size) in rev-vdW-DF2, 0.50 (55%) in r²SCAN+rVV10, 0.35 (39%) in optB88-vdW and 0.16 (18%) in RPBE. On average rev-vdW-DF2 put the 7 from the gas 0.56 eV (77%) too low, the 5 splittings on the surface 0.29 eV (31%) too low and the 3 recombinations 0.28 eV (22%) too high. In rev-vdW-DF2, 29 differences between them of over 0.2 eV (0.87 on average) were 58% off, and 86% had the right sign. So rev-vdW-DF2 missed our pass mark (0.2 eV and 25%, with differences under 50% off and 85% right in sign). RPBE met it. Trends between faces are barely tested. No measured case had a halogen, a precursor or a large ligand, or was on Mo or a silicide. That check is of clean faces. Among spectators only two values were checked, water's binding among O on Ru and CO's barrier to burning among O on Rh (with 0.44 of a layer, against the measured 0.5), and the mean absolute error was 0.18 eV (20% of the mean size) in rev-vdW-DF2, 0.33 (37%) in r²SCAN+rVV10, 0.18 (21%) in optB88-vdW and 0.27 (30%) in RPBE. These are too few for a pass."], "members": [{"member": "none", "rev-vdW-DF2": 0.88, "r²SCAN+rVV10": 0.99, "optB88-vdW": 0.86, "RPBE": 0.85}, {"member": "Al*, 24 in the cell, or 17.5 a nm²", "note": "Its own record lists doubts.", "rev-vdW-DF2": 0.93, "r²SCAN+rVV10": 1.1, "optB88-vdW": 0.93, "RPBE": 1.05}], "agreement": {"margin": 0.05, "all methods but RPBE": {"on_each_member's_sign": {"agree": 2, "disagree": 0}, "on_each_pair's_order": {"agree": 0, "disagree": 0, "too_close_to_tell": 1}}, "all methods": {"on_each_member's_sign": {"agree": 2, "disagree": 0}, "on_each_pair's_order": {"agree": 0, "disagree": 0, "too_close_to_tell": 1}}, "r²SCAN+rVV10 against rev-vdW-DF2": {"on_each_member's_sign": {"agree": 2, "disagree": 0}, "on_each_pair's_order": {"agree": 0, "disagree": 0, "too_close_to_tell": 1}, "mean_difference": 0.14, "mean_absolute_difference_as_percent_of_the_mean_size": 15.5, "mean_absolute_difference_in_changes_between_members_as_percent_of_their_mean_size": 120.0}, "optB88-vdW against rev-vdW-DF2": {"on_each_member's_sign": {"agree": 2, "disagree": 0}, "on_each_pair's_order": {"agree": 0, "disagree": 0, "too_close_to_tell": 1}, "mean_difference": -0.01, "mean_absolute_difference_as_percent_of_the_mean_size": 1.1, "mean_absolute_difference_in_changes_between_members_as_percent_of_their_mean_size": 40.0}, "RPBE against rev-vdW-DF2": {"on_each_member's_sign": {"agree": 2, "disagree": 0}, "on_each_pair's_order": {"agree": 0, "disagree": 0, "too_close_to_tell": 1}, "mean_difference": 0.045, "mean_absolute_difference_as_percent_of_the_mean_size": 8.3, "mean_absolute_difference_in_changes_between_members_as_percent_of_their_mean_size": 300.0}}}]}